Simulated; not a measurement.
{"formula": "Li3LaCe2S6", "space_group": "C2/m", "property": "effective masses", "method": {"name": "r²SCAN without spin–orbit coupling or phonons, as the bare bands' conductivity masses, averaged over each edge's carriers at 300 K", "program": "The DFT code and BoltzTraP2 26.3.1", "known_error": "We have no test on magnets or on bands as narrow as its holes', whose masses depend strongly on the functional, and whose real carriers often hop as small polarons."}, "notes": ["A carrier's mass is the harmonic mean over directions.", "The distance to the next band is the least at one k-point, among the states within 0.1 eV of the edge.", "A density-of-states mass is that of one band with both spins which would hold as many carriers.", "The moments are held in their order, which a real crystal may have lost at 300 K. Another order, even of nearly the same energy, can halve or double a heavy mass.", "Values are capped at 50 mₑ. A heavier mass is only rough, and the interpolation's noise can make it far too light.", "Coordinates of k are in the reciprocal axes of the conventional cell.", "The remaining notes are on the crystal's structure and ground state.", "r²SCAN leaves the 4f electron of trivalent Ce at the Fermi level, which can make an insulator a metal. A partly filled 4f shell has several states in r²SCAN, and a calculation can end in one that is up to 0.1 eV per atom above the lowest.", "Beside the open 4f shell of trivalent Ce, Eu or Yb, the gap in r²SCAN usually opens at the 4f levels, and was 4 to 8 times too narrow in our tests on five oxides.", "r²SCAN can choose the wrong magnetic order, or give one to a crystal that really has none."], "caution": "Some of these results are doubtful; see the notes after them.", "values": {"electron_mass_mₑ": 0.84, "electron_masses_by_direction_mₑ": {"normal to the ab plane": 0.67, "along a": 0.96, "along b": 0.96}, "electron_density_of_states_mass_mₑ": 1.1, "effective_density_of_conduction_states_at_300_K_per_cm3": 2.9e+19, "conduction_bottom_at": "zone-boundary point k = (0.5, 0.5, −0.5)", "distance_to_the_next_conduction_band_of_its_spin_eV": 0.15, "distance_to_the_conduction_bottom_of_the_other_spin_eV": 0.13, "hole_mass_mₑ": 38, "hole_masses_by_direction_mₑ": {"along b": 26, "along a": 27, "normal to the ab plane": "over 50"}, "hole_density_of_states_mass_mₑ": 14, "effective_density_of_valence_states_at_300_K_per_cm3": 1.3e+21, "valence_top_at": "zone-boundary point k = (0, 0, 0.5)", "distance_to_the_next_valence_band_of_its_spin_eV": 0.0, "distance_to_the_valence_top_of_the_other_spin_eV": 1.92}, "structure": {"cell": {"a": 7.139, "b": 12.377, "c": 6.638, "beta": 110.92}, "sites": [["Li", "2a", 0, 0, 0], ["Li", "4g", 0, 0.3281, 0], ["La", "2d", 0, 0.5, 0.5], ["Ce", "4h", 0, 0.1663, 0.5], ["S", "4i", 0.2483, 0, 0.7562], ["S", "8j", 0.2468, 0.1684, 0.2442]], "relaxed_in": "r²SCAN", "starting_structure": "a calculated one from the Alexandria database"}, "ground_state": {"method": "r²SCAN", "program": "dft", "energy_above_hull_meV_per_atom": 48, "magnetic_order": "ferromagnetic", "kind_of_order_is_decided_in_this_method": false}, "notes_on_the_results": {"notes": ["Holes, whose edge lies at the zone-boundary point k = (0, 0, 0.5): 26.0 mₑ along b, 26.6 along a and 390 normal to the ab plane, with a harmonic mean of 38.2. Their density-of-states mass, that of one band with both spins which would hold as many carriers as all their valleys do, is 13.9 mₑ. At the edge's own wavevector, the next band of its spin lies 0.12 eV lower. Among the states within 0.1 eV of the edge, that vertical distance falls to zero. The other spin's edge lies about 1.92 eV lower.", "The gap of these bands, 0.64 eV, is well under HSE06's, 2.67, so their edges may be other states than the real ones, or have other shapes.", "The conduction band may be cerium's 4f, which r²SCAN misplaces.", "The remaining notes are on the crystal's structure and ground state.", "The magnetic order is undecided, since the lowest states are too close to rank with confidence.", "The gap depends on the order: in r²SCAN and on the same k-points, another state, with opposed spins and no net moment, has a gap that is 0.11 eV wider."]}, "run_times": {"this_property": ["r²SCAN single point with band energies, 6 runs (12 atoms, 135 k-points, spin-polarised): from 29 s (bands at 69 k-points) to 1.7 min (bands at 320 k-points) on 16 vCPUs (Intel Xeon), summing to 6.0 min.", "BoltzTraP2, band interpolation and Boltzmann transport (12 atoms, 11 bands, 573 irreducible k-points): 8 s on 4 vCPUs (Intel Xeon).", "Together these used 97 vCPU-minutes."]}}